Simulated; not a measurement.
{"formula": "BeSiAsP", "space_group": "I2_12_12_1", "property": "second-order optical susceptibility", "method": {"name": "r²SCAN perturbation theory to third order, for the electrons at low frequency with the ions held", "program": "The DFT code, with our own scripts for the figures over directions", "known_error": "In our tests on CdTe, ZnGeP₂, GaAs and ZnO, whose gaps in r²SCAN are under 1.5 eV, the largest entries were 1.2, 1.2, 1.35 and 3.2 times those measured with infrared light (ZnO's by Zu et al., arXiv:2304.14532), and a smaller entry was far rougher."}, "notes": ["The response has local fields but no excitons, and keeps r²SCAN's own gap, which is about 1.4 eV on its k-mesh, though a mesh can miss the band edges.", "d is half of χ⁽²⁾, in Voigt's notation with x, y and z along a, b and c. Symmetry, and Kleinman's at low frequency, gives the entries that aren't listed, and all change sign in the inverted crystal.", "A powder's d is Kurtz and Perry's root mean square over orientations, which ignores phase matching. The largest d is a size, without its sign.", "Miller's ratio is the powder's d over the cube of the mean linear susceptibility.", "A direction in square brackets is a lattice vector's.", "The remaining notes are on the crystal's structure and ground state.", "The gap in r²SCAN is typically 20 to 30% too narrow, by our tests."], "values": {"powder_d_pm_per_V": 20.2, "largest_d_with_pump_and_harmonic_polarised_alike_pm_per_V": 27.6, "light_polarised_for_that_d": "along [221]", "d_pm_per_V": {"d14": 23.9}, "refractive_indices_for_light_polarised": {"along a": 3.023, "along b": 3.017, "along c": 3.038}, "miller_ratio_pm_per_V": 0.037}, "structure": {"cell": {"a": 5.221, "b": 5.233, "c": 10.416}, "sites": [["Be", "4c", 0, 0.25, 0.119], ["Si", "4c", 0, 0.25, 0.6213], ["As", "4a", 0.7692, 0, 0.25], ["P", "4b", 0.25, 0.0107, 0]], "relaxed_in": "r²SCAN", "starting_structure": "a calculated one from the Open Quantum Materials Database"}, "ground_state": {"method": "r²SCAN", "program": "dft", "energy_above_hull_meV_per_atom": 8, "magnetic_order": "none"}, "run_times": {"this_property": ["r²SCAN DFPT Raman tensors and χ⁽²⁾ with their ground state (8 atoms, 5×5×5 k-mesh, 10×10×10 k-mesh for the density and further k-points of its own for the field's response): 3.7 min on 16 vCPUs (AMD EPYC)."]}}